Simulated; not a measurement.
{"formula": "TaW3", "space_group": "Fm-3m", "property": "phonon spectrum", "method": {"name": "harmonic phonons by finite displacements in r²SCAN", "program": "The DFT code for the forces and phonopy 4.13 for the interpolation, with our own scripts for the force constants and sums", "known_error": "In our tests on crystals that r²SCAN makes metals without moments, the entropy at 298 K was typically 2% from the measured one and at worst 13% too low (13 crystals), the highest optical frequency at Γ, without any longitudinal shift, typically 4% and at worst 14% (14), and the zone's boundary wasn't tested."}, "notes": ["The force constants are from frozen waves at 6 distinct wavevectors, on a superlattice that is at least 12 Å across.", "The electrons are smeared by 0.15 eV, which weakens any anomaly that comes from the Fermi surface.", "The sums over the modes are given whether or not the crystal survives to each temperature, and leave out anharmonicity, thermal expansion and the electrons' part.", "The k-points can move a metal's low modes far: in our tests a denser mesh raised one by half in one metal, and made a large imaginary one real in another.", "An instability that the Fermi surface causes between the calculated wavevectors could be missed, as could a weak one to a uniform strain.", "The Debye temperature is that of a Debye spectrum with the same mean frequency, and can lie far from the usual one, which rests on the sound waves.", "The dispersion's lines are in the reciprocal axes of the conventional cell, and run from Γ up to the wave that doubles the primitive cell. A point with * is interpolated, which is least sure for the lowest branches, and can make a real mode imaginary.", "The values leave out spin–orbit coupling."], "structure": {"cell": {"a": 6.39}, "sites": [["Ta", "4a", 0, 0, 0], ["W", "4b", 0.5, 0.5, 0.5], ["W", "8c", 0.25, 0.25, 0.25]], "relaxed_in": "r²SCAN", "starting_structure": "an ordered model of a disordered alloy, made by putting other elements into a structure from the Materials Project or the Crystallography Open Database and relaxing it with the learned potential PET-OMat"}, "values": {"has_imaginary_modes": false, "highest_frequency_cm-1": 215, "optical_frequencies_at_gamma_cm-1": [177, 177, 177, 178, 178, 178, 207, 207, 207], "frequencies_at_zone_boundary_cm-1": {"L": [124, 124, 127, 127, 168, 170, 173, 187, 187, 188, 202, 202], "X": [124, 124, 132, 132, 151, 151, 157, 159, 200, 207, 210, 210]}, "dispersion_cm-1": {"(ζ, 0, 0)": {"ζ = 0": [0, 0, 0, 177, 177, 177, 178, 178, 178, 207, 207, 207], "ζ = 1/4*": [31, 31, 67, 166, 166, 176, 177, 188, 188, 201, 201, 208], "ζ = 1/2": [66, 66, 128, 159, 159, 171, 172, 172, 173, 206, 206, 211], "ζ = 3/4*": [101, 101, 150, 150, 153, 153, 162, 165, 175, 210, 210, 212], "ζ = 1": [124, 124, 132, 132, 151, 151, 157, 159, 200, 207, 210, 210]}, "(ζ, ζ, 0)": {"ζ = 0": [0, 0, 0, 177, 177, 177, 178, 178, 178, 207, 207, 207], "ζ = 1/4*": [46, 56, 88, 163, 163, 176, 177, 185, 189, 200, 203, 203], "ζ = 1/2": [95, 104, 151, 153, 162, 162, 165, 171, 181, 199, 200, 210], "ζ = 3/4*": [130, 133, 135, 141, 144, 145, 162, 164, 197, 206, 206, 215], "ζ = 1": [124, 124, 132, 132, 151, 151, 157, 159, 200, 207, 210, 210]}, "(ζ, ζ, ζ)": {"ζ = 0": [0, 0, 0, 177, 177, 177, 178, 178, 178, 207, 207, 207], "ζ = 1/8*": [32, 32, 53, 166, 172, 172, 183, 183, 188, 204, 204, 204], "ζ = 1/4*": [65, 65, 106, 161, 165, 165, 185, 185, 186, 201, 201, 201], "ζ = 3/8*": [96, 96, 149, 149, 151, 162, 177, 186, 186, 195, 201, 201], "ζ = 1/2": [124, 124, 127, 127, 168, 170, 173, 187, 187, 188, 202, 202]}}, "density_of_states": {"bin_width_cm-1": 20, "percent_of_modes": [0, 0, 1, 2, 3, 6, 10, 21, 23, 11, 22]}, "mean_frequency_cm-1": 162, "mean_frequency_by_element_cm-1": {"Ta": 166, "W": 161}, "debye_temperature_of_the_mean_frequency_K": 311, "widest_gap_cm-1": 0, "zero_point_energy_meV_per_atom": 30.2, "vibrational_free_energy_meV_per_atom": {"50 K": 30, "100 K": 27, "200 K": 9, "298 K": -20, "600 K": -151, "1000 K": -385}, "vibrational_entropy_J_per_K_mol_atoms": {"50 K": 2.1, "100 K": 9.8, "200 K": 23.4, "298 K": 32.6, "600 K": 49.5, "1000 K": 62.2}, "isochoric_heat_capacity_J_per_K_mol_atoms": {"50 K": 6.0, "100 K": 16.1, "200 K": 22.2, "298 K": 23.7, "600 K": 24.6, "1000 K": 24.8}, "isochoric_specific_heat_at_298_K_J_per_g_K": 0.129, "mean_on_site_force_constant_N_per_m": {"Ta": 313, "W": 294}, "rms_displacement_along_one_axis_at_298_K_Å": {"Ta": 0.047, "W": 0.047}, "rms_displacement_along_one_axis_at_0_K_Å": {"Ta": 0.025, "W": 0.025}}, "ground_state": {"method": "r²SCAN", "program": "dft", "energy_above_hull_meV_per_atom": 6, "magnetic_order": "none"}, "notes_on_the_results": {"notes": ["The zone's boundary is listed only where a wave doubles the cell. The softest mode there has 52% of its kinetic energy on W and 48% on Ta, and moves the atoms mostly across the wavevector. Ta moves furthest.", "The spectrum has no gap wider than 6 cm⁻¹."]}, "run_times": {"this_property": ["r²SCAN single point (4 atoms, 3,456 k-points): 8 s on 4 vCPUs (AMD EPYC).", "r²SCAN single point, 11 runs: from 24 s (4 atoms, 3,456 k-points) to 2.3 min (16 atoms, 864 k-points) on 16 vCPUs (AMD EPYC), summing to 13 min.", "phonopy, phonon spectrum and thermal properties from given force constants (4 atoms): 1 s on 4 vCPUs (Intel Xeon).", "phonopy, phonon density of states from given force constants (4 atoms): 2 s on 4 vCPUs (AMD EPYC).", "phonopy, phonon dispersion from given force constants (4 atoms): 2 s on 4 vCPUs (AMD EPYC).", "Together these used 3.5 vCPU-hours."]}}